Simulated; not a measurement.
{"formula": "MgCd2I6", "space_group": "C2/m", "property": "electric field gradients and quadrupole couplings", "method": {"name": "r²SCAN+rVV10", "program": "dft", "known_error": "In our tests on 74 crystals, 83 quadrupole couplings of various elements lay typically 10% from the measured ones, and within 25% four times in five, though small ones can be far off."}, "notes": ["The gradients are for atoms at rest. Vzz is the tensor's principal value of largest size. A coupling is the size of eQVzz/h, for the isotope's tabulated quadrupole moment Q (Stone, IAEA, INDC(NDS)-0833, 2021). A site's number counts its element's sites in the structure's order.", "Spin–orbit coupling is left out, which can move the gradients at and beside I. In our tests it moved some heavy elements' by next to nothing, and Bi's in Bi₂Se₃ by over half.", "The remaining notes are on the crystal's structure and ground state.", "The gap of a halide in r²SCAN+rVV10 is typically 25 to 35% too narrow, by our tests.", "With spin–orbit coupling a gap in r²SCAN+rVV10 is usually too narrow, so it needn't be nearer the real one than the gap without."], "structure": {"cell": {"a": 18.419, "b": 4.216, "c": 8.462, "beta": 103.44}, "sites": [["Mg", "2a", 0, 0, 0], ["Cd", "4i", 0.3336, 0, 0.6674], ["I", "4i", 0.1637, 0, 0.0809], ["I", "4i", 0.1666, 0, 0.5828], ["I", "4i", 0.5008, 0, 0.7585]], "relaxed_in": "r²SCAN+rVV10", "starting_structure": "a calculated one from the Alexandria database"}, "values": {"sites": {"Mg": {"Vzz_1e21_V_per_m2": 0.06, "asymmetry": 0.3, "isotope": "25Mg", "quadrupole_coupling_size_MHz": 0.289, "highest_NQR_line_MHz": 0.085}, "Cd": {"Vzz_1e21_V_per_m2": -0.23, "asymmetry": 0.75}, "I1": {"Vzz_1e21_V_per_m2": -6.94, "asymmetry": 0.24, "Vzz_axis": "at 26° to its shortest bond (to Mg)", "isotope": "127I", "quadrupole_coupling_size_MHz": 116, "highest_NQR_line_MHz": 34.3}, "I2": {"Vzz_1e21_V_per_m2": -4.82, "asymmetry": 0.15, "Vzz_axis": "at 52° to its shortest bond (to Cd)", "isotope": "127I", "quadrupole_coupling_size_MHz": 80.2, "highest_NQR_line_MHz": 24.0}, "I3": {"Vzz_1e21_V_per_m2": -6.99, "asymmetry": 0.67, "Vzz_axis": "at 48° to its shortest bond (to Mg)", "isotope": "127I", "quadrupole_coupling_size_MHz": 116, "highest_NQR_line_MHz": 32.5}}}, "ground_state": {"method": "r²SCAN+rVV10", "program": "dft", "energy_above_hull_meV_per_atom": 3, "magnetic_order": "none"}, "notes_on_the_results": {"notes": ["By Löwdin's projections, I1's p orbital along the axis of Vzz holds 1.89 electrons, and the two across it 1.84 each on average; I2's p orbital along the axis of Vzz holds 1.86 electrons, and the two across it 1.84 each on average; I3's p orbital along the axis of Vzz holds 1.90 electrons, and the two across it 1.86 each on average. These counts move charge from anions to cations, so they compare only between sites with like neighbours, and to about 0.03 electron. In our tests an imbalance of under 0.2 electron followed the gradient poorly."]}, "run_times": {"this_property": ["r²SCAN+rVV10 single point with electric field gradients (9 atoms, 135 k-points): 15 s on 16 vCPUs (Intel Xeon).", "r²SCAN+rVV10 single point (9 atoms, 135 k-points): 14 s on 16 vCPUs (Intel Xeon).", "Together these used 7.7 vCPU-minutes."]}}